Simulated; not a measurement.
{"formula": "Fe4Rh3Pd", "space_group": "P4/mmm", "property": "electric field gradients and quadrupole couplings", "method": {"name": "r²SCAN", "program": "our DFT code", "known_error": "In our tests on 74 crystals, none a known magnet or with a U, 83 quadrupole couplings lay typically 10% from the measured ones, but small ones can be far off, and in four salts with nearly degenerate d orbitals Fe's Mössbauer splittings were mostly 1.6 to 3 times too large."}, "notes": ["The gradients are for atoms at rest. Vzz is the tensor's principal value of largest size. A coupling is the size of eQVzz/h, for the isotope's tabulated quadrupole moment Q (Stone, IAEA, INDC(NDS)-0833, 2021). A site's number counts its element's sites in the structure's order.", "The gradient at Pd is what is left of large parts that cancel. In our repeats of gradients over 0.3 × 10²¹ V/m² that passed our other checks, our DFT code's and VASP's sizes differed by over a quarter at 3 of 36 sites of Pd and 12 of 55 of Pt.", "The gradients are those of the magnetic state, whose order, uneven filling of the orbitals or slight distortion can give a site a gradient or an asymmetry that the structure's symmetry forbids. Where it makes a site's atoms differ, the largest is given. An NQR line leaves out the hyperfine field of that order, which would split it.", "The remaining notes are on the crystal's structure and ground state.", "r²SCAN puts the magnetic metals Cr, Fe and Co too low in energy beside many of their compounds, so one that has been made can seem unstable, most of all where that element is among its competing phases.", "r²SCAN can give a metal moments that are too large, or that the real one lacks, and can choose the wrong order."], "caution": "Some of these results are doubtful; see the notes after them.", "values": {"sites": {"Fe": {"Vzz_1e21_V_per_m2": -1.09, "asymmetry": 0.94}, "Rh1": {"Vzz_1e21_V_per_m2": -2.39, "asymmetry": 0.0}, "Rh2": {"Vzz_1e21_V_per_m2": -2.18, "asymmetry": 0.0}, "Rh3": {"Vzz_1e21_V_per_m2": 2.06, "asymmetry": 0.01}, "Pd": {"Vzz_1e21_V_per_m2": 0.36, "asymmetry": 0.03, "Vzz_axis": "along c", "isotope": "105Pd", "quadrupole_coupling_size_MHz": 5.75, "highest_NQR_line_MHz": 1.73}}}, "structure": {"cell": {"a": 4.279, "c": 5.913}, "sites": [["Fe", "4i", 0, 0.5, 0.2479], ["Rh", "1a", 0, 0, 0], ["Rh", "1b", 0, 0, 0.5], ["Rh", "1c", 0.5, 0.5, 0], ["Pd", "1d", 0.5, 0.5, 0.5]], "relaxed_in": "r²SCAN", "starting_structure": "a calculated one from the Alexandria database"}, "ground_state": {"method": "r²SCAN", "program": "our DFT code", "energy_above_hull_meV_per_atom": 45, "magnetic_order": "ferromagnetic"}, "notes_on_the_results": {"notes": ["By Löwdin's projections, Pd's d orbitals hold 9.38 electrons, and dxy + dx²−y² − (dxz + dyz)/2 − dz² is +0.02, with z along the axis of Vzz. These counts move charge from anions to cations, so they compare only between sites with like neighbours, and to about 0.03 electron. A positive imbalance makes Vzz more positive, but uneven p orbitals, which aren't counted, often outweigh it.", "At Fe, Rh1, Rh2 and Rh3, a coarser mesh of k-points may change the gradient by up to a quarter, or by 0.04 × 10²¹ V/m² where it is small.", "Where the asymmetry is near 1, Vzz's sign and axis say little.", "The remaining notes are on the crystal's structure and ground state.", "The crystal's relaxation began in space group Pmma with 16 atoms in the primitive cell, and ended within 0.03 Å of the higher symmetry of space group P4/mmm.", "The ground state leaves out spin–orbit coupling, which is strong on Rh, and can change or remove the moments, and with them the order and any gap."]}, "run_times": {"this_property": ["Our DFT code, r²SCAN single point with electric field gradients, 2 runs (16 atoms, spin-polarised): 2.2 min (384 k-points) and 3.1 min (880 k-points) on 16 vCPUs (Intel Xeon).", "Our DFT code, r²SCAN single point (16 atoms, 384 k-points, spin-polarised): 81 s on 16 vCPUs (Intel Xeon).", "Together these used 1.8 vCPU-hours."]}}